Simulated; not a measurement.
{"series": "Exchange of Me in MMe2Cl with NH3, in the gas", "what_changes": "the central atom, M", "about": "These values are gathered from the members' own records, and the series may have further members that aren't given here. A pair of members is compared in the methods that have both. The methods disagree on it if two put it in opposite orders, each by more than any stated margin, and it's otherwise too close to tell if one is within that margin. Signs are counted likewise. A percentage is null where the mean size is within the margin. Agreement between methods doesn't show that they're right.", "quantities": [{"quantity": "the reaction's enthalpy at 298 K, in kJ/mol", "methods_and_checks": ["Single points, in Gaussian bases, on PBE0-D3(BJ) structures, with shared vibrational and spin–orbit terms. CCSD(T) is in a triple-zeta basis, with MP2's correction to quadruple zeta. A member may never have been made. The check that follows covers only the members that are marked as within it. On 30 measured exchange enthalpies (nearly all the mean, per ligand, of replacing all of a centre's halides, methyls or hydrides with HF or water), ωB97M-V is off by a mean of 5 kJ/mol (11%), and passes the marks that were set beforehand."], "members": [{"member": "AlMe2Cl", "ωB97M-V": -94.6, "PBE0-D3(BJ)": -90.6, "r²SCAN-D4": -97.8, "ωB97M(2)": -96.2, "CCSD(T)": -98.1}, {"member": "GaMe2Cl", "ωB97M-V": -51.0, "PBE0-D3(BJ)": -48.8, "r²SCAN-D4": -54.0, "ωB97M(2)": -54.1, "CCSD(T)": -54.2}, {"member": "InMe2Cl", "ωB97M-V": -29.8, "PBE0-D3(BJ)": -27.4, "r²SCAN-D4": -33.0, "ωB97M(2)": -32.7, "CCSD(T)": -31.4}], "agreement": {"margin": 4.0, "all methods": {"on_each_member's_sign": {"agree": 3, "disagree": 0}, "on_each_pair's_order": {"agree": 3, "disagree": 0}}, "PBE0-D3(BJ) against ωB97M-V": {"on_each_member's_sign": {"agree": 3, "disagree": 0}, "on_each_pair's_order": {"agree": 3, "disagree": 0}, "mean_difference": 2.87, "mean_absolute_difference_as_percent_of_the_mean_size": 4.9, "mean_absolute_difference_in_changes_between_members_as_percent_of_their_mean_size": 2.8}, "r²SCAN-D4 against ωB97M-V": {"on_each_member's_sign": {"agree": 3, "disagree": 0}, "on_each_pair's_order": {"agree": 3, "disagree": 0}, "mean_difference": -3.13, "mean_absolute_difference_as_percent_of_the_mean_size": 5.4, "mean_absolute_difference_in_changes_between_members_as_percent_of_their_mean_size": 0.3}, "ωB97M(2) against ωB97M-V": {"on_each_member's_sign": {"agree": 3, "disagree": 0}, "on_each_pair's_order": {"agree": 3, "disagree": 0}, "mean_difference": -2.53, "mean_absolute_difference_as_percent_of_the_mean_size": 4.3, "mean_absolute_difference_in_changes_between_members_as_percent_of_their_mean_size": 2.3}, "CCSD(T) against ωB97M-V": {"on_each_member's_sign": {"agree": 3, "disagree": 0}, "on_each_pair's_order": {"agree": 3, "disagree": 0}, "mean_difference": -2.77, "mean_absolute_difference_as_percent_of_the_mean_size": 4.7, "mean_absolute_difference_in_changes_between_members_as_percent_of_their_mean_size": 2.9}}}, {"quantity": "the saddle point's enthalpy over the separate reactants at 298 K, in kJ/mol", "methods_and_checks": ["Single points, in Gaussian bases, on PBE0-D3(BJ) structures, with shared vibrational and spin–orbit terms. CCSD(T) is in a triple-zeta basis, with MP2's correction to quadruple zeta. A member may never have been made. The check that follows covers only the members that are marked as within it. A check on 9 measured activation energies (of β-hydride elimination from alkyls of B, Al and Ga, and of the decay of SiH4, Si2H6 and GeH4) missed its marks, as only 5 gave a saddle in PBE0. With ωB97M-V added for such saddles, 9 of the same cases give one, and ωB97M-V is off by a mean of 10 kJ/mol (6.3%), and most on Si2H6, whose saddle lies under its products. Its changes between like molecules are 83% off, and too few are clear for a verdict. Any complex of the two reactants isn't calculated here. Where a Lewis acid meets a base such as NH3 or H2O, the barrier from their complex can be higher by 100 kJ/mol or more."], "members": [{"member": "AlMe2Cl", "ωB97M-V": 18.5, "PBE0-D3(BJ)": 4.0, "r²SCAN-D4": -3.3, "ωB97M(2)": 22.0, "CCSD(T)": 20.2}, {"member": "GaMe2Cl", "ωB97M-V": 83.9, "PBE0-D3(BJ)": 70.6, "r²SCAN-D4": 64.1, "ωB97M(2)": 84.8, "CCSD(T)": 84.0}, {"member": "InMe2Cl", "ωB97M-V": 86.2, "PBE0-D3(BJ)": 75.7, "r²SCAN-D4": 67.5, "ωB97M(2)": 87.1, "CCSD(T)": 88.5}], "agreement": {"margin": 4.0, "all methods": {"on_each_member's_sign": {"agree": 2, "disagree": 0, "too_close_to_tell": 1}, "on_each_pair's_order": {"agree": 2, "disagree": 0, "too_close_to_tell": 1}}, "PBE0-D3(BJ) against ωB97M-V": {"on_each_member's_sign": {"agree": 2, "disagree": 0, "too_close_to_tell": 1}, "on_each_pair's_order": {"agree": 2, "disagree": 0, "too_close_to_tell": 1}, "mean_difference": -12.8, "mean_absolute_difference_as_percent_of_the_mean_size": 20.3, "mean_absolute_difference_in_changes_between_members_as_percent_of_their_mean_size": 5.9}, "r²SCAN-D4 against ωB97M-V": {"on_each_member's_sign": {"agree": 2, "disagree": 0, "too_close_to_tell": 1}, "on_each_pair's_order": {"agree": 2, "disagree": 0, "too_close_to_tell": 1}, "mean_difference": -20.1, "mean_absolute_difference_as_percent_of_the_mean_size": 32.0, "mean_absolute_difference_in_changes_between_members_as_percent_of_their_mean_size": 4.6}, "ωB97M(2) against ωB97M-V": {"on_each_member's_sign": {"agree": 3, "disagree": 0}, "on_each_pair's_order": {"agree": 2, "disagree": 0, "too_close_to_tell": 1}, "mean_difference": 1.77, "mean_absolute_difference_as_percent_of_the_mean_size": 2.8, "mean_absolute_difference_in_changes_between_members_as_percent_of_their_mean_size": 3.8}, "CCSD(T) against ωB97M-V": {"on_each_member's_sign": {"agree": 3, "disagree": 0}, "on_each_pair's_order": {"agree": 2, "disagree": 0, "too_close_to_tell": 1}, "mean_difference": 1.37, "mean_absolute_difference_as_percent_of_the_mean_size": 2.2, "mean_absolute_difference_in_changes_between_members_as_percent_of_their_mean_size": 3.2}}}]}